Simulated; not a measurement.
{"formula": "Sr3Cu4Si4", "space_group": "Immm", "property": "optical response and colour of a metal", "method": {"name": "r²SCAN", "program": "dft", "known_error": "In our tests on 21 metals, its reflectance near 633 nm missed the measured one by 4 percentage points in the median, but by 19 to 28 in copper, TiN and AuAl₂, and in an earlier test by 38 in VN."}, "notes": ["The spectrum is that of independent particles, without local fields or spin–orbit coupling. The free electrons' damping isn't calculated, but taken as 0.1 eV. The transitions between bands are smeared by 0.1 eV, and their lifetimes, which would smooth peaks and dips, are left out.", "A reflectance is a flat surface's at normal incidence, and the colour is that of its mirror reflection in daylight. They and ε are means over polarisations. The film is free-standing and has that mean ε, and the sunlight is AM1.5G. The sphere is far smaller than the wavelength, and a value for a range is a mean over photon energy. The dip is the lowest clear local minimum from 390 to 750 nm, and its place is only rough.", "r²SCAN puts the filled d bands of Cu too high, so any transitions from them begin too low, in a true metal by some tenths of an eV.", "The lowest plasmon is taken as the first energy at which ε₁ rises through zero with an ε₂ under 2, or under 5 if that zero is sharp. The strongest peak of energy loss can lie far higher. Over 8 eV ε₁ often grazes zero, so the plasmon can be many eV wide, and another zero could have counted. Its energy hasn't been tested against measurement."], "structure": {"cell": {"a": 4.201, "b": 4.368, "c": 23.906}, "sites": [["Sr", "2a", 0, 0, 0], ["Sr", "4j", 0.5, 0, 0.1503], ["Cu", "4i", 0, 0, 0.2493], ["Cu", "4j", 0.5, 0, 0.401], ["Si", "4i", 0, 0, 0.4501], ["Si", "4j", 0.5, 0, 0.2999]], "relaxed_in": "r²SCAN", "starting_structure": "a calculated one from the Alexandria database"}, "values": {"unscreened_plasma_energy_of_free_electrons_eV": 3.92, "least_unscreened_plasma_energy_over_polarisations_eV": 3.21, "polarisation_of_plasmon_and_onset": "along a", "lowest_plasmon_eV": 13.44, "interband_onset_eV": null, "reflectance_percent": {"450 nm": 38, "550 nm": 48, "633 nm": 49, "650 nm": 50}, "permittivity_at_633_nm": {"ε1": -1.3, "ε2": 9.1}, "dip_in_reflectance": {"wavelength_nm": 420, "reflectance_percent": 33}, "interband_ε2": {"0.5 eV": 46, "0.75 eV": 25, "1 eV": 29, "1.25 eV": 17, "1.5 eV": 14, "2 eV": 8.9, "3 eV": 7.7, "5 eV": 7.1}, "plasmonic_quality_−ε1/ε2_at_633_nm": 0.14, "colour_CIELAB": {"L*": 74, "a*": -3, "b*": 11, "C*": 11}, "sunlight_absorbed_by_an_opaque_piece_percent": 46, "daylight_through_a_10_nm_film_percent": 43, "width_of_hyperbolic_range_eV": 0.23, "absorption_of_a_small_sphere_in_water_um2_per_um3": {"400 to 700 nm": 25, "700 to 1350 nm": 8.7}, "mean_interband_ε2_from_800_to_2500_nm": 24}, "ground_state": {"method": "r²SCAN", "program": "dft", "energy_above_hull_meV_per_atom": 42, "magnetic_order": "none"}, "notes_on_the_results": {"notes": ["The free electrons' plasma energy is 3.92 eV (4.5 along a, 3.9 along b and 3.2 along c). The plasmon is given for light polarised along a, where the crystal conducts best. That polarisation's ε₁ first rises through zero at 2.89 eV, but with an ε₂ of 5.7 that is too damped to count as a plasmon. The lowest zero that is sharp, or has little loss, is the plasmon at 13.44 eV.", "For light polarised along a, the ε₂ of the transitions between bands is already over 1 at 0.3 eV, the lowest energy that is looked at, so no onset is given. A clear window, in which it stays under 1 just above the plasmon, is looked for only where the plasmon lies under 5 eV.", "At 633 nm, by axis, ε is −2.2 + 10i along a, 7.5 + 8.3i along b and −9.1 + 9.0i along c. Depending on the polarisation, it reflects 47% along a, 33% along b and 67% along c, a contrast of 34 points.", "Between 0.5 and 5 eV, a small sphere of it in water absorbs with its most prominent peak at 2.52 eV, where its cross-section for each volume is 34 μm² per μm³ and ε is −2.9 + 4.3i for the polarisation that absorbs most. By 5 eV that cross-section has risen further, to 67. The sphere's plasmon needs ε₁ near −3.5 and a small ε₂.", "From 1.65 eV to 1.88 eV the crystal is hyperbolic: ε₁ is negative for one polarisation and positive for another, and in both larger in size than ε₂. The loss matters least at 1.72 eV, where ε is −5.9 + 13i along a, 6.3 + 5.7i along b and −14 + 12i along c. Its lower end is set by the positive ε₁, and just beyond it ε is 5.0 + 5.1i along b. Its upper end is set by the positive ε₁, and just beyond it ε is 7.5 + 7.6i along b."]}, "run_times": {"this_property": ["r²SCAN single point with independent-particle optics (11 atoms, 280 k-points, 142 bands, k·p interpolation between the k-points): 2.6 min on 4 vCPUs (AMD EPYC)."]}}